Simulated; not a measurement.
{"formula": "Ba(AsF6)F", "space_group": "P-1", "property": "point defect", "of": {"defect": "La on Ba's site"}, "method": {"name": "r²SCAN supercell at one k-point, searched from several starting structures in PBEsol, relaxed in VASP, given its energies by single points in our DFT code, corrected for its size, and set against HSE06's band edges", "program": "VASP 6.6.1 for the supercells' structures, with our DFT code for their energies, our DFT code for the band edges and the permittivity, and pydefect 0.10.1 for the correction", "known_error": "Twenty donors' levels were 0.15 eV from measured ones on average, but the seven deeper than 0.1 eV were 0.4 off and the worst 1.4; formation energies were 0.5 eV off for Schottky and Frenkel pairs, nearly all in halides, and a like calculation of neutral oxygen vacancies was 0.8 eV off. All those tests but the oxygen vacancies' had VASP's energies for the supercells, and not our DFT code's. The cells weren't relaxed again in our DFT code, which would usually change the energies only slightly."}, "notes": ["Charges from +1 to −1 were calculated, in a supercell of 90 atoms whose images lie 10.9 Å apart. There, at one mean-value k-point, away from Γ, VASP relaxed eleven defect structures with PBEsol, and then, with r²SCAN, the best at each charge that the defect held. A relaxation stops, often at its first step in the second functional, once it is predicted to gain under 4 meV more in the first or 8 meV in the second, and that gain is counted. One that runs out of steps may have up to 50 meV left. The size correction (after Kumagai and Oba) uses a static permittivity of 6.8 to 8.1 by axis.", "Where La has a partly filled d or f shell, its levels are less sure, since r²SCAN misplaces such a shell.", "The remaining notes are on the crystal's structure and ground state.", "The gap of a halide in r²SCAN is typically 25 to 35% too narrow, by our tests."], "caution": "Some of these results are doubtful; see the notes after them.", "structure": {"cell": {"a": 4.75, "b": 7.469, "c": 7.633, "alpha": 106.83, "beta": 102.17, "gamma": 90.23}, "sites": [["Ba", "2i", 0.1691, 0.3368, 0.2783], ["As", "2i", 0.3543, 0.1872, 0.7902], ["F", "2i", 0.0882, 0.0642, 0.846], ["F", "2i", 0.1305, 0.1816, 0.5783], ["F", "2i", 0.212, 0.3956, 0.9007], ["F", "2i", 0.2851, 0.5809, 0.5994], ["F", "2i", 0.3776, 0.6884, 0.2565], ["F", "2i", 0.4258, 0.7995, 0.9905], ["F", "2i", 0.4899, 0.977, 0.6895]], "relaxed_in": "r²SCAN", "starting_structure": "a guess, made by putting other elements into another crystal's structure, and relaxing or resizing it with learned potentials"}, "values": {"host_band_gap_eV": 6.39, "stable_charges": null, "transition_levels": [{"charges": "+1/0", "above_valence_band_eV": null, "below_conduction_band_eV": null}, {"charges": "0/-1", "above_valence_band_eV": null, "below_conduction_band_eV": null}], "formation_energy_with_fermi_level_at_valence_band_top_eV": {"+1": -2.68, "0": null, "-1": 5.93}, "formation_energy_with_fermi_level_in_mid_gap_eV": null, "growth_for_these_energies": {"favours_the_defect": "most", "chemical_potentials_from_elements_at_0_K_eV": {"La": -10.42, "Ba": -7.88}, "in_equilibrium_with": ["solid LaF₃ from the Materials Project", "solid Ba(AsF₃)(AsF₆)₂ (structure by analogy)"]}, "unpaired_electrons": {"+1": 0, "0": 1, "-1": 0}}, "ground_state": {"method": "r²SCAN", "program": "our DFT code", "energy_above_hull_meV_per_atom": 0, "magnetic_order": "none"}, "notes_on_the_results": {"notes": ["Aligned by the mean electrostatic potential, HSE06's valence-band top lies 0.99 eV below r²SCAN's, and its conduction-band bottom 0.62 eV above r²SCAN's, whose gap is 4.77 eV with the supercell's settings. Unless it is said below, a deep level stays put while those edges move, so its depth changes by that edge's shift.", "The formation energies and levels are from single points in our DFT code with r²SCAN, at the same k-point, on the structures that VASP relaxed: the perfect cell's and the defect's at charges of +1, 0 and −1, and also as the trapped electron distorts it. The elements' energies are our DFT code's too, as the chemical potentials are. The structures, the spins, the orbitals that decide which states count and the relaxation that follows a capture are VASP's. So are r²SCAN's own gap and band edges above.", "The charges' crossing (+1/−1) lies 4.31 eV above the valence-band top.", "At a charge of +1, it has 10 F at 2.26 to 3.24 Å, where Ba had 10 F at 2.54 to 3.09 Å. At a charge of −1, it has 9 F at 2.10 to 3.03 Å, where Ba had 10 F at 2.54 to 3.09 Å (of which 1 F is now 3.25 Å away), and one F atom has moved 0.9 Å towards the defect's site. At a charge of 0 the defect has the localised electron. 33% of its orbital is on one As, with 63% in all on six F nearby. The As's 6 bonds to F, of 1.73 to 1.76 Å, lengthen by between 0.07 and 0.27 Å.", "The following capture's numbers are only for information, and aren't settled, since the energy of one of its two charges isn't. At a charge of 0 the defect can capture a hole from the valence-band top, which frees 3.73 eV. The atoms then move, by 4.1 amu^½ Å in mass-weighted distance, and give 2.39 eV to phonons, so the emission peaks at 1.34 eV. Of that relaxation, 0.50 eV is the correction for the cell's size, mostly for the ions' polarisation beyond it. The motion and its forces are only those within the cell. By the forces that set off that motion, the phonons' mean energy is 55 meV, and so the Huang–Rhys factor is 43. That makes the band 0.86 eV wide at half its height in the cold, and 0.96 eV at 300 K. The two states' parabolas cross 0.19 eV up, which is the classical barrier to capture without light. Any error in HSE06's gap passes into these energies.", "At a charge of 0 the electron is loosely trapped. In our tests such ones came out up to 1.1 eV deeper than in HSE06, so that charge's energy and levels aren't settled. That charge may be the lowest in mid-gap, so the energy there isn't settled.", "These numbers aren't settled, and are only for information. The charges that came out stable are +1, 0 and −1. With the Fermi level at the valence-band top, the formation energy came out at 1.04 eV at a charge of 0. A localised carrier's energy is from an orbital of the distorted cell without it, and moves with its band edge from r²SCAN to HSE06. Counted from the valence-band top, the runs put the level (+1/0) at 3.73 eV and the level (0/−1) at 4.89 eV. In mid-gap the formation energy came out at 0.51 eV.", "F₂ is taken as no richer than at 1000 K and 1 bar, and all else is at 0 K. With the Fermi level less than 2.68 eV above the valence-band top, or less than 0.45 eV below the conduction-band bottom, its energy is below zero, so it would form until it had pushed the Fermi level back.", "Only the nearest neighbours are listed, so longer bonds may be left out. HSE06 often makes so wide a gap too narrow, by a few tenths of an eV or, in the widest, by over 2 eV, so levels may lie further from one edge or both than is given, and one just inside the true gap may be missed. The edges' error also passes into the formation energies of charged states, and of those with a shallow or localised carrier."]}, "run_times": {"this_property": ["Our DFT code, r²SCAN single point (18 atoms, 45 k-points): 18 s on 4 vCPUs (AMD EPYC).", "Our DFT code, HSE06 single point with band energies (18 atoms, 24 k-points, bands at 3 k-points): 83 s on 16 vCPUs (AMD EPYC).", "Our DFT code, r²SCAN single point with band energies (18 atoms, 72 k-points, bands at 4 k-points): 8 s on 16 vCPUs (AMD EPYC).", "Our DFT code, r²SCAN DFPT Γ-point phonons, permittivity and Born charges with their ground state (18 atoms, 45 k-points, further k-points of its own for the field's response): 59 s on 16 vCPUs (AMD EPYC).", "pydefect, finite-size charge corrections, 19 runs: 2 to 4 s each on 4 vCPUs (AMD EPYC), summing to 52 s.", "Our DFT code, r²SCAN single point, 5 runs (90 atoms, 1 k-point): from 22 s to 2.5 min (spin-polarised) on 4 vCPUs (Intel Xeon), summing to 5.9 min.", "Our DFT code, r²SCAN single point with band energies (18 atoms, 72 k-points, bands at 15 k-points): 47 s on 4 vCPUs (Intel Xeon).", "Its runs, timed or not, include those on the perfect crystal, and any on an element, but not those behind its hull of competing phases."]}}